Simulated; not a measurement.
{"formula": "SrCa2TeO6", "space_group": "R-3", "property": "orbital make-up of the electronic states", "method": {"name": "r²SCAN, with Löwdin's projections of the states", "program": "our DFT code", "known_error": "In our tests on 61 crystals, our DFT code and VASP agreed within 0.05 eV on a centre and 1 point on a share nine times in ten, but another choice of orbitals often changes a share by 10 to 60% of itself, and typically moves a centre by 0.1 eV, or by 0.3 for an early metal's d and 0.7 for a metal's p."}, "notes": ["Our DFT code projects the states on free atoms' orbitals, made orthogonal by Löwdin's method, and our own script averages over energy, so counts and shares are approximate.", "A shell's centre is the mean energy of the middle 80% of its filled states, over all its element's atoms, and its marks are the means around their 10% and 90% points. Its count includes its share of the bonds, so a formally empty shell has one too.", "What a shell has below the lowest energy that is counted, as in the 2s bands of N, O and F, is left out, so its count can be short.", "Energies are from the valence-band top, and states are counted down to −12 eV, or −17 for Te 5s. A shell may have gaps between its marks, so its centre is a mean and needn't be a level. Weight in a distant band can pull a mark far out, and the centre too.", "The shares of the highest filled and the lowest empty state are means over any states that are degenerate with them. Those within 0.3 eV can differ, since a flatter band nearby can outweigh that state.", "The empty d shells of Sr and Ca are projected on for the shares, and not for the counts.", "The d shells of Sr and Ca are wide enough to take in part of the neighbours' states, so their weight in the filled states can be too high.", "These states are calculated without spin–orbit coupling, which would split Te 5p.", "The remaining notes are on the crystal's structure and ground state.", "The gap in r²SCAN is typically 20 to 30% too narrow, by our tests."], "caution": "Some of these results are doubtful; see the notes after them.", "values": {"filled_shells": {"Te 5s": {"electrons_per_atom": 0.7, "centre_eV": -8.49, "lower_mark_eV": -9.0, "upper_mark_eV": -8.4}, "Te 5p": {"electrons_per_atom": 1.2, "centre_eV": -4.58, "lower_mark_eV": -4.8, "upper_mark_eV": -4.3}, "O 2p": {"electrons_per_atom": 5.2, "centre_eV": -1.66, "lower_mark_eV": -4.4, "upper_mark_eV": -0.3}}, "shares_within_0.3_eV_of_the_valence_band_top_percent": {"O 2p": 95, "Ca 3d": 2, "Sr 4d": 1, "the rest": 2}, "shares_within_0.3_eV_of_the_conduction_band_bottom_percent": {"O 2p": 28, "Te 5s": 20, "Ca 3d": 2, "the rest": 49}, "shares_of_the_highest_filled_state_percent": {"O 2p": 97, "Ca 3d": 1, "the rest": 2}, "shares_of_the_lowest_empty_state_percent": {"O 2p": 24, "Te 5s": 18, "Ca 3d": 2, "the rest": 56}}, "structure": {"cell": {"a": 5.924, "c": 14.107}, "sites": [["Sr", "3a", 0, 0, 0], ["Ca", "6c", 0, 0, 0.2769], ["Te", "3b", 0, 0, 0.5], ["O", "18f", 0.0174, 0.2709, 0.5815]], "relaxed_in": "r²SCAN", "starting_structure": "a calculated one from the Open Quantum Materials Database"}, "ground_state": {"method": "r²SCAN", "program": "our DFT code", "energy_above_hull_meV_per_atom": 87, "magnetic_order": "none"}, "notes_on_the_results": {"notes": ["The rest of the states lies in shells that aren't named, such as most elements' outer s, or in no orbital, as between the atoms. At the conduction-band bottom it is so large that the named shells are a poor description. Most metals' empty p shells aren't projected on, so their neighbours' counts and shares take in part of that weight."]}, "run_times": {"this_property": ["Our DFT code, r²SCAN single point with density of states, 2 runs (10 atoms, 5×5×5 k-mesh, 12×12×12 k-mesh for the density of states): 12 to 14 s each on 16 vCPUs (AMD EPYC).", "Of these, the runs added for the analysis of the shells (methods run: r²SCAN) used 3.7 vCPU-minutes.", "Of these, the runs added for the analysis of the band edges (methods run: r²SCAN) used 3.2 vCPU-minutes.", "A calculation may also rest on runs that weren't added for it."]}}